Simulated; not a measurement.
{"formula": "K2ZrSi3O9", "space_group": "P6_3/m", "property": "point defect", "of": {"defect": "O vacancy", "site": ["O", "6h", 0.4841, 0.3949, 0.25]}, "method": {"name": "HSE06 supercell at one k-point, with the atoms held where r²SCAN left them after a search in PBEsol, and corrected for its size", "program": "VASP 6.6.1, with our DFT code for the band gap and the permittivities, and pydefect 0.10.1 for the correction", "known_error": "Seven anion vacancies' levels were 0.5 eV from measured ones on average."}, "notes": ["Only the nearest neighbours are listed, so longer bonds may be left out.", "The remaining notes are on the crystal's structure and ground state.", "The gap in r²SCAN is typically 20 to 30% too narrow, by our tests."], "caution": "Some of these results are doubtful; see the notes after them.", "values": {"host_band_gap_eV": 6.68, "stable_charges": [2, 0], "transition_levels": [{"charges": "+2/0", "above_valence_band_eV": 3.09, "below_conduction_band_eV": 3.59}]}, "structure": {"cell": {"a": 6.927, "c": 10.242}, "sites": [["K", "4f", "1/3", "2/3", 0.0547], ["Zr", "2b", 0, 0, 0], ["Si", "6h", 0.3859, 0.1241, 0.25], ["O", "6h", 0.4841, 0.3949, 0.25], ["O", "12i", 0.0161, 0.7611, 0.6167]], "relaxed_in": "r²SCAN", "starting_structure": "a measured one from the Crystallography Open Database"}, "ground_state": {"method": "r²SCAN", "program": "our DFT code", "energy_above_hull_meV_per_atom": 0, "magnetic_order": "none"}, "notes_on_the_results": {"notes": ["Charges from +2 to −2 were calculated, in a supercell of 90 atoms whose images lie 10.2 Å apart. There, at one mean-value k-point, away from Γ, VASP relaxed 15 defect structures with PBEsol, and then, with r²SCAN, the best at each charge that the defect held. A relaxation stops, often at its first step in the second functional, once it is predicted to gain under 4 meV more in the first or 8 meV in the second, and that gain is counted. One that runs out of steps may have up to 50 meV left. The size correction (after Kumagai and Oba) uses a static permittivity of 8.8 to 9.4 by axis. Of two sites it is on the one that is lowest at a charge of +2, by 1.01 eV in PBEsol. Its other charges were started only there, and on another site its levels may differ.", "VASP then ran HSE06 on five of the defect's structures and on the perfect cell, with the atoms held. Those are the states that were stable in r²SCAN or might become so, and the hybrid hasn't tested any other charge. The valence-band top is the perfect cell's highest level, moved by r²SCAN's step from its k-point to the true top, and the gap of 6.7 eV is HSE06's by our DFT code.", "As the Fermi level rises through the gap, the defect's charge goes from +2 to 0. (+2/0) lies 3.09 eV above the valence-band top and 3.59 eV below the conduction-band bottom. It takes more than one electron at once (negative U), and there the charge +1 lies 0.24 eV higher. No negative state was found to be stable in the gap (though the crossing (0/−1) lies only 0.05 eV inside the conduction band).", "Counting from the valence-band top, the study from r²SCAN's energies, in the same gap, has (+2/0) at 3.06 eV; (0/−1) at 6.54 eV.", "At a charge of +2, one Si atom nearby moves 1.2 Å away from the site, and then has 4 O at 1.59 to 1.72 Å. At a charge of 0, its 2 nearest Si (at first 1.65 Å away) move about 0.25 Å inwards.", "HSE06 often makes so wide a gap too narrow, by a few tenths of an eV or, in the widest, by over 2 eV, so levels may lie further from one edge or both than is given, and one just inside the true gap may be missed."]}, "run_times": {"this_property": ["Our DFT code, r²SCAN single point (30 atoms, 48 k-points): 14 s on 4 vCPUs (Intel Xeon 6975P-C).", "Our DFT code, HSE06 single point with band energies (30 atoms, 18 k-points, bands at 1 k-point): 97 s on 16 vCPUs (Intel Xeon).", "Our DFT code, r²SCAN single point with band energies (30 atoms, 75 k-points, bands at 4 k-points): 9 s on 16 vCPUs (Intel Xeon).", "Our DFT code, r²SCAN DFPT Γ-point phonons, permittivity and Born charges with their ground state (30 atoms, 48 k-points, further k-points of its own for the field's response): 2.6 min on 16 vCPUs (Intel Xeon).", "pydefect, finite-size charge corrections, 19 runs: 2 to 3 s each on 4 vCPUs (AMD EPYC), summing to 48 s.", "Its runs, timed or not, include those on the perfect crystal, and the semilocal search for the defect's structures."]}}